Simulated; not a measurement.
{"formula": "LiNpBr5", "space_group": "C2/c", "property": "magnetic ground state among collinear orders", "method": {"name": "r²SCAN+rVV10", "program": "dft", "known_error": "On compounds of Ce, Yb and the actinides in our tests, it told rightly whether a magnet has a net moment or is an antiferromagnet in 29 of 41, and gave moments to 30 of 43 that have no magnetic order."}, "notes": ["The moments are spins alone, and a site's is that within a sphere whose radius is about 0.4 of its atom's shortest bond.", "A label such as Br2 counts that element's sites, in the structure's order.", "The values with spin–orbit coupling rest on a further run, with no atom moved and the spins started along c. All the others leave it out. A small change in an actinide's spin doesn't show that the coupling matters little.", "A partly filled 5f shell has several states in r²SCAN, and a calculation can end in one that is up to 0.1 eV per atom above the lowest, with another gap and another ranking of the magnetic orders.", "The moments on neptunium are the spins alone, without the orbital moment, which opposes the spin and is usually as large or larger. The real moments on neptunium, and their order, may be quite different, or they may vanish.", "r²SCAN puts the filled 5f levels of neptunium too high and the empty ones too low, so the real gap may be much wider than r²SCAN's, as it was by 1.5 to 2 eV in our tests of three dioxides.", "With spin–orbit coupling a gap in r²SCAN+rVV10 is usually too narrow, so it needn't be nearer the real one than the gap without."], "caution": "Some of these results are doubtful; see the notes after them.", "structure": {"cell": {"a": 10.581, "b": 9.415, "c": 10.666, "beta": 117.43}, "sites": [["Li", "4e", 0, 0.1341, 0.25], ["Np", "4c", 0.25, 0.25, 0], ["Br", "4e", 0, 0.6783, 0.25], ["Br", "8f", 0.1114, 0.3161, 0.1531], ["Br", "8f", 0.1756, 0.0299, 0.4828]], "relaxed_in": "r²SCAN+rVV10", "starting_structure": "a calculated one from the Alexandria database"}, "values": {"magnetic_order": "antiferromagnetic", "kind_of_order_is_decided_in_this_method": false, "net_moment_μB_per_formula_unit": 0.0, "site_moments_μB": {"Np": [2.96, -2.96], "Br2": [0.03, -0.03], "Br3": [0.03, -0.03]}, "with_spin_orbit": {"sizes_of_spin_moments_μB": {"Np": 2.81}}, "without_it_on_the_same_k_points": {"sizes_of_spin_moments_μB": {"Np": 2.96}}, "list_of_orders": [{"order": "spins opposed in half of the Np–Np pairs at 5.52 Å, all at 7.08 Å and half at 7.11 Å", "energy_meV_per_magnetic_atom": -0.3}, {"order": "spins opposed in none of the Np–Np pairs at 5.52 Å, all at 7.08 Å and all at 7.11 Å", "energy_meV_per_magnetic_atom": -0.3}, {"order": "the ground state's order (spins opposed in all of the Np–Np pairs at 5.52 Å, none at 7.08 Å and all at 7.11 Å)", "energy_meV_per_magnetic_atom": -0.2}, {"order": "spins opposed in all of the Np–Np pairs at 5.52 Å, all at 7.08 Å and none at 7.11 Å", "energy_meV_per_magnetic_atom": -0.2}, {"order": "parallel spins", "energy_meV_per_magnetic_atom": 0}]}, "ground_state": {"method": "r²SCAN+rVV10", "program": "dft", "energy_above_hull_meV_per_atom": 60}, "notes_on_the_results": {"notes": ["By their coarse meshes of k-points, the list's energies can be several meV off.", "The lowest orders that were compared lie within 1 meV per magnetic atom of each other, so in this method the crystal would order only below about 10 K, if at all, unless other pairs of spins couple more strongly.", "The magnetic order is undecided, since the lowest states are too close to rank with confidence. One of them has a net moment of 3.0 μB per formula unit, and the values are for another. Spins are opposed in all of the Np–Np pairs at 5.52 Å and in none at 7.08 Å. The spins form alternating (001) layers, 4.7 Å apart. The pairs that Br bridges at over 140° are Np–Br–Np at 5.52 Å (153°), all opposed.", "This is the lowest state found from 13 collinear starts. The list's distances and energies, per Np, are from rougher runs with fewer k-points, on the structure relaxed from parallel spins. With the full k-points, and relaxed only where that promised a gain, this state lies 0.2 meV per Np below parallel spins. Relaxing this order promised next to no gain, so its structure is the one to which the parallel start relaxed. The order that is lowest in the list has no final run to set against this one, so the pattern of the opposed spins is in doubt. The gap depends on the order: in r²SCAN+rVV10 and on the same k-points, another state, with a net moment of 3.0 μB per formula unit, has a gap that is 0.23 eV narrower. The list leaves out further states, from −0.1 up."]}}